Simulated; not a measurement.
{"formula": "AgMn(PO4)2", "space_group": "P-1", "property": "magnetic ground state among collinear orders", "method": {"name": "r²SCAN+U (U = 1.7 eV on Mn)", "program": "dft", "known_error": "On oxides and halides with a U in our tests, it told rightly whether a magnet has a net moment or is an antiferromagnet in 158 of 184, missed measured ordered moments by 0.3 μB on average, and gave an order to 10 of 11 that really have none. Its competing phases and elements may have used any of our builds. Put on one zero, their energies agreed within 0.13 meV per atom in nine of ten, but about one magnetic run in fifty ended in another state."}, "notes": ["The moments are spins alone, and a site's is that within a sphere whose radius is about 0.4 of its atom's shortest bond.", "A label such as O3 counts that element's sites, in the structure's order."], "caution": "Some of these results are doubtful; see the notes after them.", "structure": {"cell": {"a": 4.697, "b": 4.725, "c": 7.883, "alpha": 83.02, "beta": 83.57, "gamma": 60.62}, "sites": [["Ag", "1a", 0, 0, 0], ["Mn", "1h", 0.5, 0.5, 0.5], ["P", "2i", 0.1895, 0.1958, 0.2987], ["O", "2i", 0.1413, 0.5251, 0.6412], ["O", "2i", 0.2166, 0.8607, 0.3577], ["O", "2i", 0.2184, 0.2202, 0.1018], ["O", "2i", 0.4762, 0.2229, 0.3563]], "relaxed_in": "r²SCAN+U (U = 1.7 eV on Mn)", "starting_structure": "a calculated one from the Alexandria database"}, "values": {"magnetic_order": "ferrimagnetic", "kind_of_order_is_decided_in_this_method": true, "net_moment_μB_per_formula_unit": 2.0, "magnetisation_T": 0.15, "site_moments_μB": {"Ag": -0.31, "Mn": 2.58, "O3": -0.13, "O2": -0.04, "O4": -0.05}, "list_of_orders": [{"order": "parallel spins on Mn with Ag opposed", "energy_meV_per_magnetic_atom": -48}, {"order": "spins opposed in all of the Mn–Mn pairs at 4.70 Å, none at 4.72 Å and all at 7.88 Å", "energy_meV_per_magnetic_atom": -33}, {"order": "spins opposed in all of the Mn–Mn pairs at 4.70 Å, all at 4.72 Å and none at 7.88 Å", "energy_meV_per_magnetic_atom": -31}, {"order": "spins opposed in none of the Mn–Mn pairs at 4.70 Å, none at 4.72 Å and all at 7.88 Å", "energy_meV_per_magnetic_atom": -23}, {"order": "parallel spins", "energy_meV_per_magnetic_atom": 0}]}, "ground_state": {"method": "r²SCAN+U", "program": "dft", "energy_above_hull_meV_per_atom": 72}, "notes_on_the_results": {"notes": ["By their coarse meshes of k-points, the list's energies can be several meV off.", "The crystal's relaxation moved far from the starting structure.", "The crystal's relaxation began in space group R-3 with 12 atoms in the primitive cell, and didn't keep that symmetry.", "This is the lowest state found from 30 collinear starts. The list's distances and energies, per Mn, are from rougher runs with fewer k-points, on one structure close to the final one. With the two compared states relaxed and with the full k-points, the best other state whose large spins aren't parallel lies 14.2 meV per Mn higher. The list leaves out further states, from −19.9 up.", "The starting structure's symmetry leaves electrons in a partly filled degenerate level, so strains that split it were tried too, and led to this state.", "The electrons with a U may settle in several states, and this is the lowest that a search found in this cell.", "The crystal has moments on Ag, which has no U, and in our tests on such compounds so narrow a gap in r²SCAN+U was typically a seventh of HSE06's."]}}